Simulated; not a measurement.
{"material": "amorphous SiO₂/largely crystalline HfO₂ with an oxide layer of 50% La and 50% Pa", "family": "dipole layers between amorphous silica and largely crystalline hafnia", "design": {"dopant": "La", "codopant": "Pa", "share": 50}, "added_cations_1e14_per_cm2": {"La": 3.63, "Pa": 3.63}, "method": "Learned potentials made this structure. NEP89 quenched the two films, and PET-MAD relaxed them, and then, with every mass set to 25 u, melted the middle of the stack at 5000 K, held it at 3200 K for 4.5 ps, cooled it to 1400 K in 9 ps and then to 100 K, and relaxed it. r²SCAN at 500 eV (PAW, Γ point, dipole correction) then relaxed it for up to 12 steps, towards 0.12 eV/Å. Atoms tagged 0 stayed where the potentials put them, and those tagged 2 moved as one body. The undoped stacks' and crystalline oxides' values were calculated beforehand in the DFT code, with the same PAW files. A threshold shift is the vacuum step of a blank, which is the same stack with a layer of HfO₂, less this stack's.", "check_against_measurements": "This method missed its check: for six elements, differences between mean shifts were 0.32 V off, where 0.25 was allowed and predicting no change gives 0.44. That supports a large change's direction, and not its size. The other quantities are unchecked. No measured shift was compared for Pa.", "limits": "There is no silicon channel, gate metal or fixed charge, and the layer was put at the interface by hand. The potentials have no explicit long-range electrostatics. PET-MAD's energies favour large dipoles more than r²SCAN's do, so it probably exaggerates differences between layers. The slab's free faces can set its gap. The melt's height is fixed by an assumed volume for each oxide, which the added thickness mostly repeats.", "note": "This is one small glass. Its step scatters from glass to glass by 0.6 to 1.2 V, depending on the layer, so only the mean of many is a prediction. A state's shares are as the DFT code divides it among the atoms, and another division would give other shares.", "zero_of_the_shifts": "The blank only adds HfO₂ to HfO₂, which should shift nothing, yet its vacuum step lies 0.26 ± 0.05 V from that of the stack with no layer, for an unknown cause. So the zero of these shifts is unsure by about that much, and those from the blank were mostly more negative than the measured ones.", "threshold_shift_of_all_cells_V": {"mean": -0.387, "standard_error": 0.07, "cells": 128, "mean_from_the_stack_with_no_layer": -0.122}, "r2SCAN": {"vacuum_step_hafnia_less_silica_eV": -0.887, "slab_gap_eV": 2.321, "highest_filled_state_shares": {"O": 0.95, "Si": 0.0, "Hf": 0.04, "Pa": 0.01, "La": 0.01}, "lowest_empty_state_shares": {"O": 0.1, "Si": 0.0, "Hf": 0.0, "Pa": 0.89, "La": 0.0}, "threshold_shift_V": -0.403, "largest_force_left_eV_per_angstrom": 0.634, "dopants": {"La": {"effective_coordination_number": 5.49, "oxygen_bond_angstrom": 2.449, "share_of_its_oxygens_on_Si": 0.57, "share_of_its_oxygens_on_Hf": 0.35}, "Pa": {"effective_coordination_number": 4.99, "oxygen_bond_angstrom": 2.173, "share_of_its_oxygens_on_Si": 0.47, "share_of_its_oxygens_on_Hf": 0.37}}, "Si_O_Si_bridges": 41, "oxygens_on_one_Si": 14, "O_O_bonds": 0}, "structure_from_the_learned_potentials": {"cell_angstrom": [10.5, 10.5, 30.0], "elements": "O Si O Si O O O Si Si Si Si O O O O O O O Si O O O O O O O O Si Si O O O Si Si Si Si O O O O O Si O Si Si O O Si O O O Si Si Si O O Si O O O O O O O O O O Si Si O O Si O O O Hf Hf O O O O Hf Hf O O Hf O O O Hf Hf O Hf O O O O O O Hf Hf Hf O Hf Hf O O O O O O O O O Hf Hf Hf O O O O Hf Hf O O O Hf O O Hf O Hf Hf O Hf O O O O Hf O O O O O O Pa Pa La O La O O O O O Pa O La Pa O La O O O O O O", "tags": "000111001000100001110011001000101100001100001110000111111100111110111110122111221122221221111121112222111211111111122221222222111121212122122222111111111111111111111111", "positions_angstrom": [[5.39, 8.342, 6.064], [2.246, 3.444, 6.148], [2.34, 6.485, 8.132], [3.571, 8.885, 11.174], [10.273, 5.003, 11.678], [9.82, 6.149, 14.024], [1.194, 2.421, 5.43], [0.856, 8.887, 6.646], [7.503, 3.788, 10.153], [4.861, 2.137, 6.762], [2.404, 6.354, 6.503], [0.125, 1.775, 7.756], [0.888, 10.416, 11.844], [1.341, 10.381, 6.209], [5.27, 7.155, 8.38], [6.27, 3.005, 6.774], [5.158, 4.375, 8.623], [3.908, 3.261, 10.712], [2.018, 0.895, 11.232], [0.2, 8.042, 15.891], [3.773, 2.955, 5.856], [7.704, 4.504, 8.658], [9.466, 1.37, 12.794], [4.784, 5.557, 11.71], [3.962, 6.274, 6.134], [1.108, 8.76, 8.244], [2.484, 7.978, 10.345], [6.443, 4.4, 7.627], [5.823, 9.786, 6.678], [7.312, 9.922, 6.089], [9.786, 8.987, 10.388], [1.628, 7.661, 5.908], [6.302, 5.606, 12.359], [8.038, 1.404, 11.892], [0.986, 2.712, 8.736], [5.941, 8.342, 9.235], [6.418, 5.698, 6.635], [5.719, 9.681, 8.306], [3.261, 10.465, 10.791], [0.801, 0.664, 20.783], [4.353, 1.982, 8.314], [0.433, 1.247, 6.252], [5.031, 0.62, 6.204], [8.786, 10.09, 6.642], [2.29, 2.951, 13.663], [5.049, 8.533, 10.572], [3.402, 8.637, 12.742], [1.553, 7.498, 9.146], [9.752, 8.802, 6.379], [9.444, 0.815, 5.79], [1.853, 4.984, 5.813], [3.486, 4.616, 11.527], [0.656, 5.113, 10.328], [0.263, 6.494, 15.334], [2.363, 1.844, 12.501], [2.892, 4.332, 12.992], [10.38, 10.493, 13.114], [6.327, 2.666, 10.026], [0.121, 3.906, 9.383], [8.699, 10.322, 8.257], [7.499, 8.337, 9.646], [7.31, 5.083, 11.11], [6.9, 1.63, 12.97], [0.311, 6.582, 9.726], [1.537, 1.804, 9.964], [2.088, 3.343, 7.747], [2.238, 5.14, 10.628], [8.543, 9.665, 9.722], [4.85, 3.012, 9.448], [8.513, 2.847, 11.077], [7.896, 0.26, 10.764], [5.295, 6.881, 6.778], [6.025, 9.396, 18.852], [7.748, 0.53, 24.566], [7.42, 9.28, 22.752], [4.863, 5.812, 20.321], [7.333, 0.555, 19.002], [9.077, 9.877, 18.306], [10.189, 0.535, 24.515], [4.891, 9.287, 22.556], [6.759, 0.44, 16.906], [2.074, 4.08, 19.207], [1.057, 4.03, 23.041], [2.497, 4.029, 24.567], [4.938, 7.535, 24.514], [8.894, 5.78, 24.141], [8.531, 2.251, 18.799], [7.748, 4.03, 24.57], [2.17, 2.28, 22.753], [9.819, 2.284, 20.457], [7.183, 3.927, 19.162], [0.746, 0.04, 14.495], [5.605, 9.236, 16.848], [6.044, 0.53, 20.884], [2.498, 0.529, 24.567], [3.491, 8.374, 17.321], [0.746, 3.31, 14.114], [3.56, 0.195, 20.144], [7.42, 2.282, 22.754], [3.642, 5.78, 24.142], [3.643, 9.279, 24.141], [6.307, 4.032, 23.042], [8.553, 3.607, 15.023], [10.043, 5.97, 20.479], [9.988, 9.194, 20.327], [2.17, 9.28, 22.753], [3.605, 4.141, 20.554], [5.986, 7.481, 20.985], [3.147, 2.306, 18.933], [0.829, 4.0, 20.901], [5.988, 2.242, 18.959], [6.06, 3.997, 20.932], [4.586, 6.324, 15.407], [1.753, 3.849, 17.047], [4.608, 2.224, 20.402], [1.056, 0.53, 23.042], [8.894, 2.281, 24.143], [10.189, 4.036, 24.511], [10.143, 2.287, 22.557], [8.925, 7.546, 20.096], [7.748, 7.53, 24.566], [1.058, 7.53, 23.039], [8.893, 9.28, 24.142], [2.498, 7.529, 24.565], [10.142, 9.29, 22.555], [10.141, 5.789, 22.556], [4.93, 9.194, 20.498], [1.127, 9.131, 19.021], [8.76, 0.442, 20.573], [2.31, 7.475, 18.691], [2.17, 5.779, 22.752], [1.89, 0.675, 19.042], [6.307, 7.53, 23.041], [10.162, 5.489, 16.438], [6.307, 0.53, 23.04], [5.299, 3.852, 16.286], [7.42, 5.78, 22.755], [10.189, 7.535, 24.512], [3.339, 5.592, 18.364], [3.643, 2.279, 24.143], [4.892, 2.286, 22.558], [4.938, 4.034, 24.514], [4.938, 0.532, 24.513], [4.891, 5.789, 22.557], [6.916, 7.03, 12.714], [1.342, 0.295, 17.113], [3.444, 4.846, 16.07], [9.318, 3.97, 13.293], [2.783, 8.847, 14.886], [1.864, 6.293, 15.166], [5.7, 1.807, 15.076], [9.366, 9.271, 13.299], [4.606, 10.189, 15.368], [6.88, 7.984, 16.216], [6.074, 5.556, 18.801], [8.103, 4.407, 17.428], [10.031, 10.066, 16.409], [0.589, 2.442, 18.863], [9.026, 7.503, 11.928], [9.94, 3.451, 16.948], [9.444, 1.558, 16.24], [6.878, 5.771, 15.808], [0.82, 7.548, 20.995], [3.322, 2.693, 14.864], [6.63, 4.591, 13.574], [3.612, 7.591, 20.145], [8.826, 4.249, 20.332], [0.863, 5.862, 18.94]]}, "structure_after_r2SCAN": {"cell_angstrom": [10.5, 10.5, 30.0], "elements": "O Si O Si O O O Si Si Si Si O O O O O O O Si O O O O O O O O Si Si O O O Si Si Si Si O O O O O Si O Si Si O O Si O O O Si Si Si O O Si O O O O O O O O O O Si Si O O Si O O O Hf Hf O O O O Hf Hf O O Hf O O O Hf Hf O Hf O O O O O O Hf Hf Hf O Hf Hf O O O O O O O O O Hf Hf Hf O O O O Hf Hf O O O Hf O O Hf O Hf Hf O Hf O O O O Hf O O O O O O Pa Pa La O La O O O O O Pa O La Pa O La O O O O O O", "tags": "000111001000100001110011001000101100001100001110000111111100111110111110122111221122221221111121112222111211111111122221222222111121212122122222111111111111111111111111", "positions_angstrom": [[5.39, 8.342, 6.064], [2.246, 3.444, 6.148], [2.34, 6.485, 8.132], [3.568, 8.857, 11.19], [9.991, 4.994, 11.527], [10.281, 6.07, 13.704], [1.194, 2.421, 5.43], [0.856, 8.887, 6.646], [7.422, 3.821, 10.14], [4.861, 2.137, 6.762], [2.404, 6.354, 6.503], [0.125, 1.775, 7.756], [0.797, 10.445, 11.67], [1.341, 10.381, 6.209], [5.27, 7.155, 8.38], [6.27, 3.005, 6.774], [5.158, 4.375, 8.623], [3.916, 3.329, 10.728], [2.027, 0.849, 11.154], [0.332, 7.813, 15.6], [3.773, 2.955, 5.856], [7.704, 4.504, 8.658], [9.496, 1.432, 12.713], [4.776, 5.48, 12.057], [3.962, 6.274, 6.134], [1.108, 8.76, 8.244], [2.493, 7.94, 10.349], [6.443, 4.4, 7.627], [5.823, 9.786, 6.678], [7.312, 9.922, 6.089], [9.766, 8.914, 10.394], [1.628, 7.661, 5.908], [6.395, 5.761, 12.292], [8.036, 1.406, 11.856], [0.986, 2.712, 8.736], [5.941, 8.342, 9.235], [6.418, 5.698, 6.635], [5.719, 9.681, 8.306], [3.265, 10.421, 10.732], [1.095, 0.154, 20.347], [4.353, 1.982, 8.314], [0.433, 1.247, 6.252], [5.031, 0.62, 6.204], [8.786, 10.09, 6.642], [2.426, 2.666, 13.743], [5.045, 8.513, 10.573], [3.341, 8.653, 12.752], [1.553, 7.498, 9.146], [9.752, 8.802, 6.379], [9.444, 0.815, 5.79], [1.853, 4.984, 5.813], [3.486, 4.557, 11.713], [0.611, 5.105, 10.365], [0.592, 6.277, 15.117], [2.395, 1.77, 12.426], [3.039, 4.124, 13.218], [10.415, 10.538, 13.022], [6.3, 2.645, 10.013], [0.121, 3.906, 9.383], [8.699, 10.322, 8.257], [7.503, 8.33, 9.605], [7.064, 5.166, 10.92], [6.89, 1.535, 12.94], [0.343, 6.56, 9.722], [1.594, 1.827, 9.934], [2.088, 3.343, 7.747], [2.13, 5.092, 10.953], [8.551, 9.632, 9.706], [4.827, 3.024, 9.448], [8.408, 2.915, 11.13], [7.943, 0.268, 10.73], [5.295, 6.881, 6.778], [6.262, 8.764, 18.434], [8.062, -0.08, 24.154], [7.734, 8.67, 22.341], [5.199, 5.215, 19.912], [7.594, -0.086, 18.752], [9.286, 9.251, 18.044], [10.503, -0.075, 24.103], [5.205, 8.677, 22.145], [7.22, -0.249, 16.55], [2.422, 3.511, 18.871], [1.372, 3.42, 22.63], [2.811, 3.419, 24.156], [5.252, 6.925, 24.103], [9.208, 5.171, 23.73], [8.747, 1.58, 18.57], [8.062, 3.42, 24.158], [2.485, 1.67, 22.342], [10.125, 1.682, 20.087], [7.536, 3.253, 18.896], [0.864, -0.044, 14.304], [5.99, 8.517, 16.457], [6.314, -0.091, 20.471], [2.812, -0.08, 24.156], [3.592, 8.088, 17.358], [0.882, 3.048, 14.217], [3.822, -0.371, 19.757], [7.734, 1.672, 22.343], [3.956, 5.17, 23.731], [3.957, 8.669, 23.73], [6.622, 3.422, 22.631], [8.685, 3.374, 14.922], [10.302, 5.31, 20.085], [10.191, 8.583, 19.979], [2.484, 8.67, 22.341], [3.945, 3.49, 20.178], [6.301, 6.884, 20.539], [3.394, 1.706, 18.492], [1.155, 3.39, 20.505], [6.218, 1.636, 18.52], [6.379, 3.432, 20.537], [5.15, 6.426, 15.919], [2.182, 3.618, 16.698], [4.844, 1.556, 19.979], [1.371, -0.079, 22.63], [9.208, 1.671, 23.731], [10.503, 3.426, 24.1], [10.457, 1.678, 22.146], [9.2, 6.894, 19.726], [8.063, 6.92, 24.155], [1.372, 6.921, 22.628], [9.207, 8.67, 23.73], [2.812, 6.919, 24.154], [10.456, 8.68, 22.144], [10.455, 5.179, 22.144], [5.142, 8.563, 20.093], [1.334, 8.613, 18.778], [9.024, -0.201, 20.3], [2.479, 6.957, 18.634], [2.484, 5.169, 22.341], [2.114, 0.068, 18.587], [6.621, 6.921, 22.63], [10.392, 5.127, 15.999], [6.621, -0.08, 22.629], [5.622, 3.674, 15.878], [7.734, 5.17, 22.344], [10.503, 6.926, 24.101], [3.737, 5.131, 18.177], [3.957, 1.67, 23.732], [5.207, 1.676, 22.147], [5.252, 3.425, 24.103], [5.253, -0.078, 24.102], [5.205, 5.179, 22.146], [6.816, 7.275, 12.472], [1.271, -0.29, 16.774], [3.884, 4.77, 15.887], [9.4, 3.956, 13.248], [2.737, 8.877, 14.997], [2.239, 6.208, 15.162], [5.894, 1.356, 15.081], [9.309, 9.41, 13.374], [4.9, 9.744, 15.305], [7.738, 7.672, 15.944], [6.488, 4.927, 18.376], [8.842, 3.941, 17.472], [9.743, 9.651, 16.043], [0.853, 1.975, 18.393], [9.01, 7.526, 12.002], [10.484, 3.004, 16.538], [9.575, 1.218, 15.948], [7.477, 5.407, 16.092], [1.149, 6.882, 20.544], [3.53, 2.241, 14.812], [7.261, 4.902, 13.395], [3.847, 6.967, 20.029], [9.116, 3.575, 20.152], [1.14, 5.235, 18.564]]}, "run_times": ["melt and quench of 2 cells with the learned potential PET-MAD, 64 runs (168 atoms): 1,933 to 6,230 s each on 4 vCPUs (AMD EPYC, Intel Xeon).", "r²SCAN relaxation, 128 runs (168 atoms): 371 to 2,107 s each on 16 vCPUs (AMD EPYC, Intel Xeon).", "HSE06 single point, 4 runs (168 atoms): 621 to 896 s each on 16 vCPUs (AMD EPYC, Intel Xeon)."]}